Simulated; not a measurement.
{"formula": "NaW6CCl18", "space_group": "P1", "property": "refractive index and optical absorption", "method": {"name": "r²SCAN+U+rVV10 by independent particles, moved to HSE06's gap, without excitons, local fields, phonons or spin–orbit coupling", "program": "dft", "known_error": "We have no test on magnets, and in our tests on 54 other crystals with direct gaps over 1.2 eV, it missed the refractive index measured below the gap by 3% on average."}, "notes": ["In a magnet one shift for all transitions is crude, and those within an ion's own shell, which colour many such crystals, are missing. If p, d or f levels of W form a band edge, spin–orbit coupling mixes them, which can brighten a weak or forbidden transition, though not one that parity forbids, and can shrink the spread between polarisations.", "Spin–orbit coupling, which is left out, may change the gap and this spectrum.", "The onsets share the error of HSE06's gap. In our one test on a magnet of a 4d or 5d metal HSE06's gap was about 2 eV wider than the measured one, and in 44 magnetic insulators of 3d metals it missed by 0.7 eV on average.", "Coordinates of k are in the reciprocal axes of the conventional cell.", "The remaining notes are on the crystal's structure and ground state.", "The magnetic orders were compared without spin–orbit coupling, which is strong on W, and can change which is lowest.", "r²SCAN+U+rVV10 can choose the wrong magnetic order, or give one to a crystal that really has none.", "With a U, an order of the d orbitals can distort a crystal far more than it really does."], "caution": "Some of these results are doubtful; see the notes after them.", "structure": {"cell": {"a": 9.098, "b": 9.11, "c": 17.438, "alpha": 89.58, "beta": 89.14, "gamma": 60.15}, "sites": [["Na", "1a", 0, 0, 0], ["Na", "1a", 0.0039, 0.9919, 0.5001], ["W", "1a", 0.1602, 0.2991, 0.8311], ["W", "1a", 0.1642, 0.2909, 0.6645], ["W", "1a", 0.2971, 0.5319, 0.6662], ["W", "1a", 0.2984, 0.5369, 0.833], ["W", "1a", 0.4591, 0.8336, 0.1638], ["W", "1a", 0.4617, 0.8353, 0.3305], ["W", "1a", 0.5377, 0.152, 0.6658], ["W", "1a", 0.5401, 0.1655, 0.8317], ["W", "1a", 0.6928, 0.4606, 0.1663], ["W", "1a", 0.7074, 0.4559, 0.3323], ["W", "1a", 0.8328, 0.7015, 0.1661], ["W", "1a", 0.8375, 0.6977, 0.3327], ["C", "1a", 0.3417, 0.3224, 0.7487], ["C", "1a", 0.6668, 0.6554, 0.2486], ["Cl", "1a", 0.039, 0.7377, 0.4034], ["Cl", "1a", 0.0385, 0.7387, 0.095], ["Cl", "1a", 0.071, 0.7347, 0.7491], ["Cl", "1a", 0.0729, 0.5124, 0.2473], ["Cl", "1a", 0.0944, 0.5268, 0.9207], ["Cl", "1a", 0.1029, 0.5208, 0.5762], ["Cl", "1a", 0.1885, 0.0667, 0.7503], ["Cl", "1a", 0.2198, 0.0408, 0.4013], ["Cl", "1a", 0.2208, 0.04, 0.0922], ["Cl", "1a", 0.2589, 0.7787, 0.904], ["Cl", "1a", 0.2585, 0.8075, 0.2495], ["Cl", "1a", 0.2627, 0.7723, 0.5948], ["Cl", "1a", 0.3712, 0.1026, 0.9188], ["Cl", "1a", 0.3762, 0.0885, 0.5773], ["Cl", "1a", 0.4103, 0.0709, 0.2467], ["Cl", "1a", 0.469, 0.6226, 0.0772], ["Cl", "1a", 0.4749, 0.6231, 0.4189], ["Cl", "1a", 0.4856, 0.5849, 0.7469], ["Cl", "1a", 0.5145, 0.4065, 0.2534], ["Cl", "1a", 0.5271, 0.3728, 0.9205], ["Cl", "1a", 0.5287, 0.3619, 0.5784], ["Cl", "1a", 0.5898, 0.9223, 0.7527], ["Cl", "1a", 0.6235, 0.8997, 0.4198], ["Cl", "1a", 0.6288, 0.8962, 0.0752], ["Cl", "1a", 0.7272, 0.221, 0.0964], ["Cl", "1a", 0.7404, 0.1844, 0.745], ["Cl", "1a", 0.7454, 0.2151, 0.4034], ["Cl", "1a", 0.7781, 0.9454, 0.5955], ["Cl", "1a", 0.7803, 0.9652, 0.9016], ["Cl", "1a", 0.8088, 0.9267, 0.2485], ["Cl", "1a", 0.8945, 0.4712, 0.0791], ["Cl", "1a", 0.901, 0.4681, 0.421], ["Cl", "1a", 0.9265, 0.2572, 0.2462], ["Cl", "1a", 0.9255, 0.4806, 0.748], ["Cl", "1a", 0.9531, 0.2639, 0.9028], ["Cl", "1a", 0.9596, 0.2557, 0.5934]], "relaxed_in": "r²SCAN+U+rVV10 (U = 3 eV on W)", "starting_structure": "a calculated one from the Materials Project"}, "values": {"refractive_index_at_long_wavelengths": 2.35, "electronic_permittivity": 5.54, "refractive_index_at_589_nm": 2.32, "refractive_index_at_589_nm_by_polarisation": {"at 28° from a": 2.21, "at 54° from b": 2.3, "at 22° from c": 2.44}, "birefringence_at_long_wavelengths": 0.122, "birefringence_at_589_nm": 0.233, "abbe_number": null, "onset_of_direct_absorption_at_1_per_μm_eV": 1.07, "onset_above_band_gap_eV": 0.08, "onset_of_direct_absorption_at_10_per_μm_eV": 1.92, "direct_absorption_at_589_nm_per_μm": 6.0, "efficiency_of_an_ideal_solar_cell_0.5_μm_thick_by_direct_absorption_percent": 26.2}, "ground_state": {"method": "r²SCAN+U+rVV10", "program": "dft", "energy_above_hull_meV_per_atom": 172, "magnetic_order": "ferrimagnetic"}, "notes_on_the_results": {"notes": ["Every transition is moved down by 0.24 eV, which makes the least direct gap 1.07 eV, as in HSE06. The band gap in HSE06 is 0.99 eV, and without a phonon or the flip of a spin nothing is absorbed between the two.", "The transition across r²SCAN+U+rVV10's least direct gap, at the zone-boundary point k = (0.5, 0.5, 0.5), is forbidden or nearly so: its Kane energy 2|p|²/m is under 0.01 eV. The first transition at that point whose mean Kane energy is 1 eV or more lies 1.52 eV higher.", "Some polarisation reaches 1 per μm at 1.07 eV, and at 1.39 eV all of them do, a spread of 0.33 eV. The first polarisation lies at 4° from c and the last at 34° from c, 31° apart. In between, the strongest absorption falls back to 0.53 per μm, at 1.29 eV.", "Up to 8 eV, the mean ε₂, smoothed by 0.1 eV, has 5 peaks, of which the lowest in energy and the most prominent are 2.1 at 1.9 eV, 2.9 at 2.6 eV, 3.1 at 4.2 eV and 4.0 at 7.1 eV.", "Light of 589 nm lies above the direct gap, so the index there is the real part of a complex one, which we haven't tested and which can change fast with the wavelength. The mean index doesn't rise from 656 nm to 486, where it is 2.58 and 2.53, so it has no Abbe number.", "Sunlight (AM1.5G) offers 48.9 mA/cm² above the band gap of 0.99 eV, of which a film 500 nm thick on a mirror, with no reflection at its front, absorbs 41.0 by direct transitions. With only the radiative loss of a perfect absorber with that gap, a film's efficiency would be 26.2%.", "HSE06's run for the gap ends with other moments than the ground state's: the net moment per formula unit goes from 3.00 to 1.00 μB.", "The remaining notes are on the crystal's structure and ground state.", "The crystal's relaxation began in space group P6_3/m with 52 atoms in the primitive cell, and didn't keep that symmetry.", "The lowest calculated mixture of competing phases rests on the fitted energy of W, with which that metal's compounds are usually off by 0.1 eV for each of its atoms, and seldom by over 0.3. Alloys and other metal-rich compounds of W are left out in r²SCAN+U+rVV10, and one of them might lower the mixture.", "A U works against bonds between atoms of Mo or W, and favours moments in their place. In this crystal, atoms of Mo or W have moments, and their polyhedra share edges or faces. Not all such neighbours really bond. But if these do, their moments, their couplings and the gap may be false, and a form with shorter bonds may be more stable.", "The gap in r²SCAN+U+rVV10 may be too narrow, but a U on Mo or W can also open a gap in a crystal that is really a metal."]}, "run_times": {"this_property": ["HSE06 single point with band energies, 2 runs (52 atoms, 4 k-points, bands at 5 k-points, spin-polarised): 3.3 to 4.2 min each on 32 vCPUs.", "PBEsol+U single point, 2 runs (52 atoms, 4 k-points, spin-polarised): 17 to 18 s each on 16 vCPUs (AMD EPYC).", "PBEsol+U search for the lowest filling of the orbitals (52 atoms, 4 k-points, spin-polarised, light settings): 60 s on 16 vCPUs (AMD EPYC).", "r²SCAN+U+rVV10 single point with independent-particle optics (52 atoms, 32 k-points, 515 bands, k·p interpolation between the k-points, spin-polarised): 8.7 min on 16 vCPUs (AMD EPYC).", "r²SCAN+U+rVV10 single point with independent-particle optics (52 atoms, 32 k-points, 1 k-point for the optics, 136 empty bands, spin-polarised): 16 min on 16 vCPUs (AMD EPYC).", "Together these used 11 vCPU-hours."]}}